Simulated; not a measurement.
{"formula": "TcIBr3", "space_group": "Cc", "property": "orbital make-up of the electronic states", "method": {"name": "r²SCAN+rVV10, with Löwdin's projections of the states", "program": "our DFT code", "known_error": "In our tests on 61 crystals, our DFT code and VASP agreed within 0.05 eV on a centre and 1 point on a share nine times in ten, but another choice of orbitals often changes a share by 10 to 60% of itself, and typically moves a centre by 0.1 eV, or by 0.3 for an early metal's d and 0.7 for a metal's p."}, "notes": ["Our DFT code projects the states on free atoms' orbitals, made orthogonal by Löwdin's method, and our own script averages over energy, so counts and shares are approximate.", "A shell's centre is the mean energy of the middle 80% of its filled states, over all its element's atoms, and its marks are the means around their 10% and 90% points. Its count includes its share of the bonds, so a formally empty shell has one too.", "Energies are from the valence-band top, and states are counted down to −12 eV, or −17 for I 5p and Br 4p. A shell may have gaps between its marks, so its centre is a mean and needn't be a level. Weight in a distant band can pull a mark far out, and the centre too.", "The shares of the highest filled and the lowest empty state are means over any states that are degenerate with them. Those within 0.3 eV can differ, since a flatter band nearby can outweigh that state.", "The rest of the states lies in shells that aren't named, such as most elements' outer s, or in no orbital, as between the atoms. Most metals' empty p shells aren't projected on, so their neighbours' counts and shares take in part of that weight.", "These states are calculated without spin–orbit coupling, which would split Br 4p and I 5p.", "The remaining notes are on the crystal's structure and ground state.", "Without a U, the gap in r²SCAN+rVV10 of a compound with moments on an open d shell can be several times too narrow.", "With spin–orbit coupling a gap in r²SCAN+rVV10 is usually too narrow, so it needn't be nearer the real one than the gap without.", "r²SCAN+rVV10 can choose the wrong magnetic order, or give one to a crystal that really has none."], "structure": {"cell": {"a": 7.506, "b": 15.547, "c": 6.373, "beta": 123.68}, "sites": [["Tc", "4a", 0, 0.0685, 0], ["I", "4a", 0.2557, 0.1818, 1.0051], ["Br", "4a", 0.2272, 0.0559, 0.4764], ["Br", "4a", 0.2625, 0.3256, 0.4949], ["Br", "4a", 0.2685, 0.4444, 0.0242]], "relaxed_in": "r²SCAN+rVV10", "starting_structure": "a calculated one from the Alexandria database"}, "values": {"filled_shells": {"Tc 4d": {"electrons_per_atom": 5.5, "centre_eV": -2.89, "lower_mark_eV": -4.6, "upper_mark_eV": -0.5}, "I 5p": {"electrons_per_atom": 5.1, "centre_eV": -1.5, "lower_mark_eV": -3.6, "upper_mark_eV": -0.2}, "Br 4p": {"electrons_per_atom": 5.2, "centre_eV": -2.7, "lower_mark_eV": -4.6, "upper_mark_eV": -0.8}}, "shares_within_0.3_eV_of_the_valence_band_top_percent": {"I 5p": 53, "Br 4p": 27, "Tc 4d": 20, "the rest": 1}, "shares_within_0.3_eV_of_the_conduction_band_bottom_percent": {"Tc 4d": 72, "Br 4p": 15, "I 5p": 11, "the rest": 2}, "shares_of_the_highest_filled_state_percent": {"I 5p": 47, "Br 4p": 30, "Tc 4d": 22, "the rest": 1}, "shares_of_the_lowest_empty_state_percent": {"Tc 4d": 74, "Br 4p": 13, "I 5p": 11, "the rest": 3}}, "ground_state": {"method": "r²SCAN+rVV10", "program": "our DFT code", "energy_above_hull_meV_per_atom": 6, "magnetic_order": "antiferromagnetic"}, "run_times": {"this_property": ["Our DFT code, r²SCAN+rVV10 single point with density of states (20 atoms, 48 k-points, 315-point k-mesh for the density of states, spin-polarised): 8.2 min on 16 vCPUs (Intel Xeon)."]}}